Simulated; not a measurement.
{"formula": "Cs3Tb2DyS6", "space_group": "C2/m", "property": "point defect", "of": {"defect": "Tb vacancy"}, "method": {"name": "r²SCAN+rVV10 supercell at one k-point, searched from several starting structures in PBEsol, corrected for its size, and set against HSE06's band edges", "program": "VASP 6.6.1, with our DFT code for the band edges and the permittivity, and pydefect 0.10.1 for the correction", "known_error": "This sort of defect wasn't checked systematically, but donors' levels deeper than 0.1 eV were 0.4 eV from measured ones on average, and anion vacancies' 0.6 eV, and localised holes were up to 0.8 eV too deep; formation energies were 0.5 eV off for Schottky and Frenkel pairs, nearly all in halides, and a like calculation of neutral oxygen vacancies was 0.8 eV off."}, "notes": ["Charges from +3 to −3 were calculated, in a supercell of 48 atoms whose images lie 11.7 Å apart. There, at one mean-value k-point, away from Γ, VASP relaxed 52 defect structures with PBEsol, and then, with r²SCAN+rVV10, the best at each charge that the defect held. A relaxation stops, often at its first step in the second functional, once it is predicted to gain under 4 meV more in the first or 8 meV in the second, and that gain is counted. One that runs out of steps may have up to 50 meV left. The size correction (after Kumagai and Oba) uses a static permittivity of 8.8 to 13.4 by axis.", "At a charge of −1 or above, the vacancy's holes can bond the anions around it in many ways. So further starting structures brought those anions together, or moved one towards the empty site. The most promising new structures, if any, were also relaxed in r²SCAN+rVV10, and count where it finds them clearly lower. A still lower one isn't ruled out.", "The remaining notes are on the crystal's structure and ground state.", "Tb and Dy are calculated as trivalent, with their 4f electrons held in the core, so those moments and levels are left out. Their PAW files are pslibrary's, regenerated with an added f projector that was set by agreement with VASP.", "The gap in r²SCAN+rVV10 is usually too narrow, but the 4f levels that are left out, above all Pr's and Tb's, can really lie inside a wide gap, and make the real one narrower still."], "caution": "Some of these results are doubtful; see the notes after them.", "values": {"host_band_gap_eV": 2.99, "stable_charges": [3, 1, -2, -3], "further_charges_may_be_stable": true, "transition_levels": [{"charges": "+3/+1", "above_valence_band_eV": 0.5, "below_conduction_band_eV": 2.5}, {"charges": "+1/-2", "above_valence_band_eV": 1.19, "below_conduction_band_eV": 1.8}, {"charges": "-2/-3", "above_valence_band_eV": 1.51, "below_conduction_band_eV": 1.48, "kind": "hole localised at the defect"}], "formation_energy_with_fermi_level_at_valence_band_top_eV": {"+3": 1.58, "+2": 2.14, "+1": 2.57, "0": 4.04, "-1": 4.98, "-2": 6.15, "-3": 7.66}, "formation_energy_with_fermi_level_in_mid_gap_eV": 3.16, "growth_for_these_energies": {"favours_the_defect": "most", "chemical_potentials_from_elements_at_0_K_eV": {"Tb": -6.07}, "in_equilibrium_with": ["solid CsTbS₂ from the Materials Project", "solid Cs₂S₃ from the Materials Project", "solid Cs₂S₅ from the Materials Project"]}, "opposite_growth": {"chemical_potentials_from_elements_at_0_K_eV": {"Tb": -0.67}, "in_equilibrium_with": ["elemental Cs", "solid CsTbS₂ from the Materials Project", "solid TbS from the Materials Project"], "adds_to_formation_energy_eV": 5.4}, "unpaired_electrons_outside_4f_shells": {"+3": 0, "+1": 0, "-2": 1, "-3": 0}, "capture_of_a_carrier": {"charge_before": -2, "captures": "electron", "zero_phonon_line_eV": 1.48, "relaxation_energy_eV": 0.53, "mean_phonon_energy_meV": 21, "huang_rhys_factor": 25.6, "classical_barrier_to_nonradiative_capture_eV": 0.42, "emission_peak_if_radiative_eV": 0.95, "emission_width_at_300_K_eV": 0.4}}, "structure": {"cell": {"a": 7.043, "b": 12.2, "c": 8.36, "beta": 106.31}, "sites": [["Cs", "2a", 0, 0, 0], ["Cs", "4g", 0, 0.3331, 0], ["Tb", "4h", 0, 0.1666, 0.5], ["Dy", "2d", 0, 0.5, 0.5], ["S", "4i", 0.2291, 0, 0.6835], ["S", "8j", 0.2271, 0.334, 0.6833]], "relaxed_in": "r²SCAN+rVV10", "starting_structure": "a calculated one from the Alexandria database"}, "ground_state": {"method": "r²SCAN+rVV10", "program": "our DFT code", "energy_above_hull_meV_per_atom": 3, "magnetic_order_without_4f_moments": "none"}, "notes_on_the_results": {"notes": ["Aligned by the mean electrostatic potential, HSE06's valence-band top lies 0.37 eV below r²SCAN+rVV10's, and its conduction-band bottom 0.22 eV above r²SCAN+rVV10's, whose gap is 2.40 eV with the supercell's settings. The 4f electrons of Tb and Dy are held in the core, so any band edge, level or trapping that they would bring is left out. Unless it is said below, a deep level stays put while those edges move, so its depth changes by that edge's shift.", "The level (+3/+1) takes more than one electron at once, but there the charge +2 lies 0.06 eV higher, so near that a negative U isn't shown. The level (+1/−2) takes more than one electron at once (negative U), and there the charge 0 lies 0.28 eV higher and −1 lies 0.03 eV higher. At the level (−2/−3) the hole is localised on a single S (one with 3 Cs, 1 Dy and 1 Tb neighbours). Its energy is taken from the orbital that it empties, in the distorted cell with that orbital filled, since r²SCAN would spread it out, and moves with the valence-band top from r²SCAN to HSE06.", "At a charge of −3, its 6 nearest S (at first 2.77 Å away) move about 0.25 Å outwards. At a charge of +1, one S atom nearby moves 2.2 Å, into the empty site, and then has 2 S at 2.12 Å. At a charge of +3, one S atom nearby moves 3.2 Å, into the empty site, and then has 3 S at 2.09 to 2.18 Å. At a charge of −2 the defect has the localised hole. 69% of its orbital is on one S, with 6% on another S nearby. The first S's bond to Dy, of 2.67 Å, lengthens by 0.13 Å, its bond to Tb, of 2.69 Å, lengthens by 0.13 Å, and its 3 bonds to Cs, of 3.32 to 3.41 Å, lengthen by between 0.06 and 0.12 Å.", "At a charge of −1 it or the atoms near it can rearrange, but the best such structure that was found misses being stable by 0.03 eV where it comes nearest: its 6 nearest S (at first 2.77 Å away) move by up to 0.3 Å outwards and 0.7 Å inwards, and two S have formed a bond of 2.12 Å.", "These energies put the crystal 3 meV per atom above its competing phases of other formulas, which is within the functional's error, so it is taken as level with them, which narrows the chemical potentials' range or fixes them.", "At a charge of −2 the defect can capture an electron from the conduction-band bottom, which frees 1.48 eV. The atoms then move, by 3.7 amu^½ Å in mass-weighted distance, and give 0.53 eV to phonons, so the emission peaks at 0.95 eV. Of that relaxation, 0.21 eV is the correction for the cell's size, mostly for the ions' polarisation beyond it. The motion and its forces are only those within the cell. By the forces that set off that motion, the phonons' mean energy is 21 meV, and so the Huang–Rhys factor is 26. That makes the band 0.25 eV wide at half its height in the cold, and 0.40 eV at 300 K. The two states' parabolas cross 0.42 eV up, which is the classical barrier to capture without light. Any error in HSE06's gap passes into these energies. Stiff modes rule the phonons' mean energy, so the Huang–Rhys factor is a lower bound. In our tests in GaN, this method's emission peaks were 0.15 to 0.9 eV too low.", "With the Fermi level less than 0.44 eV below the conduction-band bottom its energy is below zero, so it would form until it had pushed the Fermi level back.", "The size correction reaches 1.8 eV, so the energy at a charge of −3 is less sure. At a charge of +3 it has in effect become S on Tb's site beside a vacancy of S. No barrier to that change was calculated, so a plain vacancy may persist, with other levels. Only the nearest neighbours are listed, so longer bonds may be left out. HSE06 often makes so wide a gap too narrow, by a few tenths of an eV or, in the widest, by over 2 eV, so levels may lie further from one edge or both than is given, and one just inside the true gap may be missed. The edges' error also passes into the formation energies of charged states, and of those with a shallow or localised carrier."]}, "run_times": {"this_property": ["Our DFT code, r²SCAN single point, 2 runs (12 atoms): 14 s (30 k-points) and 31 s (108 k-points) on 4 vCPUs (Intel Xeon).", "Our DFT code, r²SCAN single point with band energies, 2 runs (12 atoms, 30 k-points): 10 s (bands at 51 k-points) and 17 s (bands at 77 k-points) on 16 vCPUs (Intel Xeon).", "Our DFT code, r²SCAN single point with band energies, 2 runs (12 atoms): 23 s (4×4×4 k-mesh, bands at 4 k-points) and 28 s (30 k-points, bands at 36 k-points) on 4 vCPUs (Intel Xeon).", "Our DFT code, HSE06 single point with band energies (12 atoms, 30 k-points, bands at 3 k-points): 3.1 min on 16 vCPUs (Intel Xeon).", "Our DFT code, r²SCAN DFPT Γ-point phonons, permittivity and Born charges with their ground state (12 atoms, 48 k-points, 4×4×4 k-mesh for the field's response in a reduced basis, 288-point k-mesh for the sum of the electric susceptibility): 9.8 min on 16 vCPUs (Intel Xeon).", "pydefect, finite-size charge corrections, 63 runs: 1 to 3 s each on 4 vCPUs, summing to 1.8 min.", "Its runs, timed or not, include those on the perfect crystal, and any on an element, but not those behind its hull of competing phases."]}}